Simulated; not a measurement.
{"formula": "Nb3Ir", "space_group": "Pm-3n", "property": "surface energy and work function", "of": {"face": "(1 0 0)", "terminations": ["half a plane of Nb, with Nb2Ir at 1.29 Å beneath it as cut", "half a plane of Nb, with Nb2Ir at 1.29 Å beneath it as cut"]}, "method": {"name": "r²SCAN on a slab", "program": "dft", "known_error": "In our r²SCAN tests, work functions were 0.2 eV too low on average and up to 0.7 (37 faces of 16 crystals), and five elements' mean surface energies within 21% of measurement; compounds' are untested."}, "notes": ["The surface stress is rough: in our test on one face of a metal, it went from 0.8 to 1.9 N/m with the mesh and the thickness.", "The cut leaves half of one plane on each side, and a face that ends in a whole plane can have very different values.", "The cut breaks 33.9 Nb–Nb (2.57 to 3.15 Å) and 22.6 Nb–Ir (2.88 Å) bonds per nm², for the two new faces together.", "The slab's two sides end in the same planes, but their atoms may lie differently, so its energy and stress are their means, and any pair of numbers has one for each.", "The slab is bare and stoichiometric. A learned potential (PET-OMat) chose its cut and starting positions, from which r²SCAN relaxed it, with its middle held. A reconstruction may have been missed, and no other thickness was tried.", "The values leave out spin–orbit coupling."], "values": {"mean_surface_energy_J_per_m2": 2.79, "work_function_eV": [4.12, 4.11], "mean_tensile_surface_stress_averaged_over_directions_N_per_m": 3.1, "outer_atoms_move_out_from_slab_middle_A": [{"Nb": -0.17}, {"Nb": -0.13}]}, "structure": {"cell": {"a": 5.149}, "sites": [["Nb", "6c", 0.25, 0, 0.5], ["Ir", "2a", 0, 0, 0]], "relaxed_in": "r²SCAN", "starting_structure": "a measured one from the Crystallography Open Database", "slab": {"atoms": 48, "thickness_A": 15.4, "surface_cell": {"a": 5.15, "b": 10.3, "gamma": 90.0}}}, "ground_state": {"method": "r²SCAN", "program": "dft", "energy_above_hull_meV_per_atom": 0, "magnetic_order": "none"}, "notes_on_the_results": {"notes": ["Another cut of this face gives 2.76 J/m², as the mean of its two sides.", "Another cut of this face gives 2.8 J/m²."]}, "run_times": {"this_property": ["The learned potential PET-OMat, first guess at the structure, which DFT may not use (8 atoms): 9 s on 4 vCPUs (AMD EPYC).", "The learned potential PET-OMat, screening and relaxations of candidate slabs, 3 runs (at most 112 atoms): from 30 s (1 face) to 84 s (8 faces) on 16 vCPUs (Intel Xeon), summing to 2.4 min.", "r²SCAN relaxation in a fixed cell, 7 runs (cell with vacuum): from 2.3 min (32 atoms, 25 k-points, 6 steps) to 16 min (64 atoms, 15 k-points, 7 steps) on 16 vCPUs, summing to 52 min.", "r²SCAN single point, 11 runs: from 18 s (16 atoms, 832 k-points) to 6.1 min (64 atoms, 40 k-points, cell with vacuum) on 16 vCPUs, summing to 20 min.", "r²SCAN single point, 3 runs (8 atoms): from 21 s (1,573 k-points) to 60 s (1,408 k-points) on 4 vCPUs (AMD EPYC), summing to 2.1 min.", "Together these used 20 vCPU-hours.", "These runs were for 7 cuts of its faces together."]}}